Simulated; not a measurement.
{"formula": "LaAu2Al5", "space_group": "Immm", "property": "optical response and colour of a metal", "method": {"name": "r²SCAN", "program": "dft", "known_error": "In our tests on 21 metals, its reflectance near 633 nm missed the measured one by 4 percentage points in the median, but by 19 to 28 in copper, TiN and AuAl₂, and in an earlier test by 38 in VN."}, "notes": ["The spectrum is that of independent particles, without local fields or spin–orbit coupling. The free electrons' damping isn't calculated, but taken as 0.1 eV. The transitions between bands are smeared by 0.1 eV, and their lifetimes, which would smooth peaks and dips, are left out.", "A reflectance is a flat surface's at normal incidence, and the colour is that of its mirror reflection in daylight. They and ε are means over polarisations. The film is free-standing and has that mean ε, and the sunlight is AM1.5G. The sphere is far smaller than the wavelength, and a value for a range is a mean over photon energy.", "r²SCAN puts the filled d bands of Au too high, so any transitions from them begin too low, in a true metal by some tenths of an eV. r²SCAN misplaces the f levels of La, so the transitions from or to them are unreliable.", "The lowest plasmon is taken as the first energy at which ε₁ rises through zero with an ε₂ under 2, or under 5 if that zero is sharp. The strongest peak of energy loss can lie far higher. Over 8 eV ε₁ often grazes zero, so the plasmon can be many eV wide, and another zero could have counted. Its energy hasn't been tested against measurement."], "structure": {"cell": {"a": 4.19, "b": 7.347, "c": 10.02}, "sites": [["La", "2a", 0, 0, 0], ["Au", "4j", 0.5, 0, 0.2505], ["Al", "2d", 0.5, 0, 0.5], ["Al", "8l", 0, 0.186, 0.3578]], "relaxed_in": "r²SCAN", "starting_structure": "a calculated one from the Alexandria database"}, "values": {"unscreened_plasma_energy_of_free_electrons_eV": 4.12, "least_unscreened_plasma_energy_over_polarisations_eV": 3.7, "polarisation_of_plasmon_and_onset": "along a", "lowest_plasmon_eV": 14.23, "interband_onset_eV": null, "reflectance_percent": {"450 nm": 65, "550 nm": 61, "633 nm": 59, "650 nm": 58}, "permittivity_at_633_nm": {"ε1": 4.8, "ε2": 31}, "interband_ε2": {"0.5 eV": 30, "0.75 eV": 41, "1 eV": 37, "1.25 eV": 30, "1.5 eV": 33, "2 eV": 32, "3 eV": 19, "5 eV": 6.1}, "colour_CIELAB": {"L*": 82, "a*": 0, "b*": -3, "C*": 3}, "sunlight_absorbed_by_an_opaque_piece_percent": 39, "daylight_through_a_10_nm_film_percent": 13, "width_of_hyperbolic_range_eV": 0.0, "absorption_of_a_small_sphere_in_water_um2_per_um3": {"400 to 700 nm": 9.5, "700 to 1350 nm": 4.1}, "mean_interband_ε2_from_800_to_2500_nm": 35}, "ground_state": {"method": "r²SCAN", "program": "dft", "energy_above_hull_meV_per_atom": 68, "magnetic_order": "none"}, "notes_on_the_results": {"notes": ["The free electrons' plasma energy is 4.12 eV (4.8 along a, 3.7 along b and 3.8 along c). The plasmon is given for light polarised along a, where the crystal conducts best. That polarisation's ε₁ first rises through zero at 1.20 eV, but with an ε₂ of 27 that is too damped to count as a plasmon. The lowest zero that is sharp, or has little loss, is the plasmon at 14.23 eV.", "Up to 8 eV, the mean ε₂ of the transitions between bands has a local peak of 42 at 0.8 eV. For light polarised along a, the ε₂ of the transitions between bands is already over 1 at 0.3 eV, the lowest energy that is looked at, so no onset is given. A clear window, in which it stays under 1 just above the plasmon, is looked for only where the plasmon lies under 5 eV.", "At 633 nm, depending on the polarisation, it reflects 55% along a, 60% along b and 61% along c, a contrast of 6 points.", "The absorption of a small sphere of it in water has no strong, clear peak between 0.5 and 5 eV, but rises to 74 μm² per μm³ by 5 eV. The sphere's plasmon needs ε₁ near −3.5 and a small ε₂.", "From 0.55 eV to 1.19 eV, ε₁ is negative for one polarisation and positive for another, and that is the widest of several such stretches. But to count as hyperbolic it has to be larger in size than ε₂ in both, and no such range is 0.05 eV wide. Within that stretch it comes nearest at 0.69 eV, where ε is −15 + 42i along a, 15 + 49i along b and 14 + 39i along c."]}, "run_times": {"this_property": ["r²SCAN single point with independent-particle optics (8 atoms, 432 k-points, 216-point k-mesh for the optics, 90 bands, k·p interpolation between the k-points): 65 s on 4 vCPUs (AMD EPYC)."]}}